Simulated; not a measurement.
{"material": "amorphous Ge₉Te₈₄S₇", "family": "infrared chalcogenide glasses", "design": {"base": "Te", "second": "Ge", "second_percent": 9, "third": "S", "third_percent": 7, "fourth": null, "fourth_percent": 0}, "nominal_atomic_percent": {"Ge": 9.0, "S": 7.0, "Te": 84.0}, "method": "One cell of this glass, which learned potentials quenched from the melt and DFT then relaxed. One cell's values scatter about the glass's. The melts were cooled under a load, which was chosen to bring six trial glasses near their measured densities. So fast a quench leaves more disorder than a real glass has, and the composition may really crystallise or unmix. VASP then calculated the cells in r²SCAN+rVV10 at one k-point, without spin. A cell counts as relaxed if no force is over 0.15 eV/Å. A learned potential proposes how the ions follow a strain or a field, and directions in which it slides are pinned. That can leave one cell's modulus a fifth too high. The moduli are Voigt's averages, an upper bound. Neighbours are counted within 0.4 Å of the sum of their covalent radii but not across four-membered rings, and their means are over the atoms. The mean bond length averages each kind of bond's median. The formation energy is from the elements' crystals and molecules, whose runs had their own cutoff and k-meshes, with no correction. The electrons' responses are plain r²SCAN's. The spectrum is of independent electrons on a finer mesh, with the empty bands raised by HSE06's shift. Tauc's line is fitted where α is 100,000 to 400,000 per cm. The index is at 1550 nm, from that spectrum alone. The index leaves out the defects' absorption, below the Tauc gap or under 0.25 eV in r²SCAN. A nearly gapless cell's index can be a fifth from the others'.", "check_against_measurements": {"summary": "Against measurements on chalcogenide films and glasses, this method's mean error, and its root-mean-square error in a change, were: density 3% low and 4% (32 cases, and 1 with no value); Young's modulus 14% low and 20% (32 cases); index 7% high and 11% (18 cases); dielectric constant κ 4% high and 24% (8 cases, and 2 with no value); Tauc gap 22% low and 29% (27 cases). Over amorphous materials of all sorts, they were 1% high and 2% for 50 bond lengths, and 1% high and 13% for 53 coordination numbers. Between like materials the Tauc gap did no better than predicting no change. There were too few cases to judge dielectric constant κ. No formation energy or thermal conductivity was compared.", "properties": {"density": {"bar": "met", "least_change_taken_as_resolved": "10%"}, "Young's modulus": {"bar": "missed, with an error in a change of 20%, against a bar of 13% and 44% for predicting no change", "least_change_taken_as_resolved": "22%"}, "refractive index": {"bar": "missed, with an error in a change of 11%, against a bar of 3.5% and 22% for predicting no change", "least_change_taken_as_resolved": "13%"}, "mean bond length": {"bar": "missed, with an error in a change of 2.7% among films, against a bar of 2% and 22% for predicting no change", "least_change_taken_as_resolved": "4%"}, "mean coordination number": {"bar": "missed, with an error in a change of 13% (15% among films), against a bar of 10% and 69% for predicting no change", "least_change_taken_as_resolved": "17%"}}, "failed": {"Tauc gap, between like materials": "an error in a change of 29%, against a bar of 9% and 24% for predicting no change"}}, "atoms_in_the_cell": {"Ge": 9, "S": 7, "Te": 84}, "density_g_per_cm3": 5.482, "youngs_modulus_gpa": 24.325, "mean_coordination": 2.4, "mean_bond_length_angstrom": 2.753, "formation_energy_ev_per_atom": 0.074, "refractive_index": 5.0, "tauc_gap_ev": 0.403, "bulk_modulus_gpa": 18.529, "shear_modulus_gpa": 9.493, "hse06_gap_between_levels_at_gamma_ev": 0.4, "failures": ["It gave no response to a field. Its gap in r²SCAN is under 0.25 eV, which is too narrow for a finite field."], "structure_from_the_learned_potential": {"cubic_cell_side_angstrom": 15.04, "positions_angstrom": {"Ge": [[8.374, 6.715, 11.136], [5.319, 8.151, 12.363], [1.393, 4.546, 14.95], [5.486, 14.544, 0.168], [3.033, 7.397, 4.035], [10.569, 9.671, 11.674], [8.68, 12.33, 10.876], [6.049, 11.593, 13.306], [3.085, 5.322, 11.839]], "S": [[4.49, 6.785, 10.804], [8.715, 10.157, 10.504], [12.243, 10.773, 10.764], [7.795, 12.936, 12.857], [4.483, 13.125, 13.768], [1.711, 6.818, 5.693], [7.466, 7.75, 12.897]], "Te": [[9.817, 7.887, 7.307], [1.648, 14.273, 14.648], [3.901, 3.96, 0.372], [11.069, 0.378, 2.034], [4.187, 5.136, 3.397], [12.356, 3.743, 10.242], [4.338, 3.233, 12.765], [0.8, 1.9, 7.769], [12.751, 6.883, 0.431], [10.444, 3.372, 13.857], [2.56, 10.913, 2.065], [10.369, 13.266, 7.774], [9.757, 1.572, 8.506], [8.198, 4.917, 14.967], [8.144, 5.171, 4.206], [6.288, 0.596, 9.894], [0.245, 14.855, 10.421], [10.243, 3.096, 5.592], [4.677, 5.24, 7.354], [13.111, 9.612, 3.175], [9.7, 0.782, 11.224], [13.587, 8.751, 13.677], [2.083, 8.501, 8.553], [8.369, 1.362, 4.466], [3.488, 13.387, 8.329], [7.174, 13.582, 1.897], [13.035, 1.512, 7.874], [1.422, 8.383, 2.187], [8.273, 10.128, 6.285], [6.732, 1.322, 13.835], [10.734, 6.015, 3.023], [3.451, 0.143, 10.524], [4.165, 8.414, 14.677], [12.898, 12.541, 6.961], [10.02, 10.406, 14.192], [0.939, 10.164, 6.559], [7.45, 7.302, 8.75], [4.104, 10.625, 6.653], [14.242, 10.898, 0.313], [8.602, 4.157, 8.66], [6.084, 12.402, 5.73], [1.564, 4.393, 9.939], [4.056, 3.089, 9.104], [0.873, 9.249, 10.888], [14.193, 5.374, 11.565], [8.868, 9.856, 3.61], [14.192, 6.809, 8.297], [6.548, 6.908, 2.543], [6.329, 10.056, 0.373], [14.61, 0.863, 0.359], [1.108, 12.458, 3.828], [4.719, 13.442, 3.472], [13.311, 9.322, 7.41], [2.147, 11.462, 12.003], [9.56, 14.477, 15.026], [7.176, 2.722, 1.172], [5.151, 10.439, 11.126], [5.199, 8.769, 4.522], [10.156, 7.998, 0.999], [0.666, 12.822, 8.436], [11.84, 2.974, 1.137], [13.848, 13.41, 2.534], [4.113, 1.723, 5.262], [12.133, 7.686, 4.936], [11.777, 5.448, 7.85], [3.484, 0.431, 1.526], [1.569, 6.702, 13.452], [11.23, 13.077, 10.865], [11.845, 12.393, 14.666], [0.064, 2.84, 13.426], [2.517, 4.192, 5.566], [13.155, 2.785, 4.223], [0.87, 2.528, 3.504], [12.252, 1.435, 12.296], [8.025, 4.156, 11.388], [7.129, 13.189, 8.971], [0.179, 5.184, 2.07], [11.099, 11.538, 3.455], [6.378, 3.328, 6.019], [12.959, 0.137, 5.418], [10.905, 7.136, 11.497], [14.846, 12.971, 12.474], [1.377, 0.384, 5.498], [9.035, 13.762, 5.155]]}}, "structure_relaxed_by_dft": {"cubic_cell_side_angstrom": 15.201, "positions_angstrom": {"Ge": [[8.476, 6.73, 11.35], [5.403, 8.221, 12.558], [1.374, 4.37, 15.056], [5.711, 14.763, 0.211], [2.993, 7.479, 4.102], [10.697, 9.739, 11.814], [8.864, 12.446, 10.996], [6.104, 11.888, 13.369], [3.235, 5.267, 11.98]], "S": [[4.595, 6.831, 10.993], [8.82, 10.257, 10.671], [12.362, 10.83, 10.885], [7.99, 13.084, 12.966], [4.7, 13.632, 13.724], [1.848, 6.869, 5.878], [7.548, 7.795, 13.109]], "Te": [[10.093, 8.044, 7.818], [1.713, 14.413, 14.831], [3.86, 3.655, 0.337], [11.094, 0.725, 2.125], [4.333, 5.298, 3.485], [12.521, 3.813, 10.613], [4.443, 3.107, 12.888], [0.808, 1.85, 7.956], [12.813, 7.109, 0.545], [10.497, 3.505, 13.983], [1.956, 10.832, 1.853], [10.603, 13.429, 7.741], [10.024, 1.615, 8.402], [8.231, 4.964, 14.958], [7.737, 5.613, 3.761], [6.457, 0.471, 10.035], [0.401, 15.011, 10.456], [10.135, 3.096, 5.44], [4.855, 5.168, 7.567], [13.152, 9.644, 3.28], [10.057, 0.822, 11.166], [13.983, 8.963, 14.122], [2.002, 8.583, 8.697], [8.214, 1.288, 4.688], [3.556, 13.69, 8.146], [7.128, 13.484, 1.985], [13.129, 1.87, 8.034], [1.179, 8.114, 2.245], [8.115, 10.242, 6.297], [7.387, 1.344, 14.468], [10.436, 5.9, 2.916], [3.658, 15.18, 10.537], [4.13, 8.591, 14.804], [13.176, 12.776, 7.012], [10.109, 10.47, 14.331], [1.042, 10.237, 6.638], [7.659, 7.377, 8.938], [4.163, 10.87, 6.442], [14.34, 11.295, 0.582], [8.762, 4.169, 8.605], [6.462, 12.458, 5.647], [1.712, 4.372, 10.054], [4.159, 3.057, 9.356], [0.874, 9.446, 11.047], [14.418, 5.45, 11.759], [8.922, 9.745, 3.723], [14.067, 7.123, 8.766], [6.177, 7.096, 1.908], [6.198, 10.398, 0.323], [14.796, 0.828, 0.338], [1.053, 12.607, 3.861], [4.541, 13.303, 3.176], [13.475, 9.233, 6.995], [2.294, 11.557, 12.178], [9.796, 14.748, 0.013], [7.421, 3.068, 1.597], [5.253, 10.53, 11.272], [4.894, 9.27, 4.123], [10.149, 8.052, 0.942], [0.814, 12.944, 8.544], [12.106, 3.121, 1.013], [13.913, 13.723, 2.765], [4.051, 1.62, 5.714], [12.168, 7.594, 4.87], [11.738, 5.691, 7.983], [3.734, 0.435, 1.74], [1.708, 6.59, 13.645], [11.387, 13.219, 10.897], [11.906, 12.517, 14.594], [0.145, 2.656, 13.434], [2.702, 4.268, 5.798], [13.165, 2.794, 4.193], [0.817, 2.577, 3.726], [12.594, 1.548, 12.436], [8.071, 4.155, 11.4], [7.413, 13.317, 9.023], [0.126, 5.118, 1.981], [11.042, 11.531, 3.435], [6.493, 2.991, 6.348], [13.013, 0.272, 5.613], [10.996, 7.165, 11.803], [0.033, 13.193, 12.679], [1.117, 0.41, 5.574], [9.368, 13.805, 5.075]]}}, "run_times": ["melt and quench on a learned NEP in LAMMPS, and an anneal on PET-MAD-S 1.6, 6 runs (100 atoms): 689 to 993 s each on 4 vCPUs (AMD EPYC, Intel Xeon).", "r²SCAN+rVV10 relaxation in VASP, 6 runs (100 atoms): 852 to 3,735 s each on 16 vCPUs (AMD EPYC, Intel Xeon).", "r²SCAN response to a field in VASP, with no result, 3 runs: 124 to 209 s each on 16 vCPUs (AMD EPYC, Intel Xeon).", "r²SCAN+rVV10 elastic constants in VASP, 6 runs (100 atoms): 1,126 to 2,383 s each on 16 vCPUs (AMD EPYC).", "HSE06 levels in VASP, 4 runs (100 atoms): 216 to 411 s each on 16 vCPUs (AMD EPYC).", "r²SCAN optical spectrum in VASP, 4 runs (100 atoms): 764 to 1,092 s each on 16 vCPUs (AMD EPYC).", "r²SCAN response to a field in VASP (100 atoms): 3,702 s on 16 vCPUs (AMD EPYC).", "r²SCAN+rVV10 force constants in VASP (100 atoms): 645 s on 16 vCPUs (Intel Xeon)."]}